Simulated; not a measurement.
{"formula": "SiP2S6", "space_group": "R3", "property": "dielectric response", "method": {"name": "r²SCAN perturbation theory for the field, and r²SCAN+rVV10 finite displacements for the vibrations, at 0 K", "program": "dft", "known_error": "In our tests against measurements, in r²SCAN, electronic permittivities of main-group and closed-shell compounds were typically 4% too high (65 crystals), and static ones under 20 were 4% off (85, mostly measured at room temperature)."}, "notes": ["The indices and the reflectance, at normal incidence, hold well below the gap and above the vibrations, and the polarisability is by Clausius and Mossotti's relation. A single permittivity is a mean over directions, and the single index and the reflectance follow from the mean electronic permittivity. The principal indices are listed lowest first, and the birefringence is their spread.", "Tensors have x along a and y in the plane of a and b, and a Born tensor is that of the atom at its site's listed position, with a row for each direction of the field. An element's sites are numbered in the structure's order.", "The listed frequencies are harmonic, at Γ and transverse, with each degenerate set given once. Stability away from Γ wasn't calculated.", "The static permittivity is for a cell that keeps its shape, so it leaves out any part from a piezoelectric strain.", "The remaining notes are on the crystal's structure and ground state.", "The gap in r²SCAN+rVV10 is typically 20 to 30% too narrow, by our tests."], "structure": {"cell": {"a": 5.808, "c": 18.972}, "sites": [["Si", "3a", 0, 0, 0], ["P", "3a", 0, 0, 0.276], ["P", "3a", 0, 0, 0.3897], ["S", "9b", 0.0093, 0.3102, 0.0811], ["S", "9b", 0.0088, 0.6999, 0.9186]], "relaxed_in": "r²SCAN+rVV10", "starting_structure": "a calculated one from the Alexandria database"}, "values": {"static_permittivity": 10.1, "electronic_permittivity": 6.49, "ionic_permittivity": 3.63, "refractive_index": 2.55, "principal_refractive_indices": [2.107, 2.742, 2.742], "birefringence": 0.635, "reflectance_below_the_gap": 0.19, "electronic_polarisability_Å3_per_formula_unit": 28.5, "static_permittivity_tensor": [[12.7, 0, 0], [0, 12.7, 0], [0, 0, 4.92]], "electronic_permittivity_tensor": [[7.52, 0, 0], [0, 7.52, 0], [0, 0, 4.44]], "born_charges_e": [{"site": "Si", "mean": 3.59, "tensor": [[4.15, -0.01, 0], [0.01, 4.15, 0], [0, 0, 2.48]]}, {"site": "P1", "mean": 2.15, "tensor": [[2.85, 1.03, 0], [-1.03, 2.85, 0], [0, 0, 0.77]]}, {"site": "P2", "mean": 2.14, "tensor": [[2.87, -1.03, 0], [1.03, 2.87, 0], [0, 0, 0.69]]}, {"site": "S1", "mean": -1.32, "tensor": [[-1.2, 0.06, 0.19], [-0.04, -2.1, -0.3], [0.11, -0.18, -0.67]]}, {"site": "S2", "mean": -1.31, "tensor": [[-1.84, 0.31, 0.16], [0.41, -1.44, -0.34], [0.08, -0.22, -0.65]]}], "infrared_active_frequencies_cm-1": [110, 164, 171, 177, 200, 218, 264, 285, 289, 307, 384, 390, 480, 555, 562, 573], "permittivity_that_each_adds": [0.03, 1.13, 0.01, 0.0, 0.0, 0.11, 0.2, 0.0, 0.03, 1.65, 0.0, 0.06, 0.09, 0.1, 0.24, 0.0], "other_optical_frequencies_cm-1": [], "highest_polar_longitudinal_frequency_cm-1": 582}, "ground_state": {"method": "r²SCAN+rVV10", "program": "dft", "energy_above_hull_meV_per_atom": 41, "magnetic_order": "none"}, "notes_on_the_results": {"notes": ["Of the 3.63 that the ions add to the mean permittivity, 1.65 comes from the vibration at 307 cm⁻¹ (kinetic energy 58% S and 38% Si) and 1.13 from that at 164 cm⁻¹ (89% S). The polar vibrations' mean frequency, weighted by what each adds and taken over inverse squares, is 232 cm⁻¹.", "The lowest optical vibration's kinetic energy is 92% S, and the highest one's 87% P and 13% S."]}, "run_times": {"this_property": ["r²SCAN+rVV10 finite-difference Γ-point phonons with their ground state (9 atoms, 98 k-points): 62 s on 16 vCPUs (Intel Xeon).", "r²SCAN DFPT permittivity and Born charges with their ground state (9 atoms, 98 k-points, further k-points of its own for the field's response): 17 s on 16 vCPUs (Intel Xeon).", "Together these used 21 vCPU-minutes."]}}